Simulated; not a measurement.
{"formula": "Sc6IrAs2", "space_group": "P-62m", "property": "magnetic moments under pressure", "method": {"name": "r²SCAN, from cells of slightly less and more volume with the shape and atoms relaxed, at 0 K", "program": "dft", "known_error": "In our tests of r²SCAN on three strongly magnetic metals, the net moment's fall with pressure was within 12% of the measured one in two of them, but three times too small in YFe₂, and in 29 crystals whose d ln m/d ln V was 1 or more, another meta-GGA found no magnetic order in half, and typically differed by a factor of two in the rest."}, "notes": ["The values leave out spin–orbit coupling.", "The remaining notes are on the crystal's structure and ground state.", "r²SCAN can give a metal moments that are too large, or that the real one lacks, and can choose the wrong order."], "structure": {"cell": {"a": 7.368, "c": 3.877}, "sites": [["Sc", "3f", 0.4056, 0, 0], ["Sc", "3g", 0.7507, 0, 0.5], ["Ir", "1a", 0, 0, 0], ["As", "2d", "1/3", "2/3", 0.5]], "relaxed_in": "r²SCAN", "starting_structure": "a calculated one from the Alexandria database"}, "values": {"log_moment_slope_with_log_volume": 0.25, "hydrostatic_bulk_modulus_GPa": 92.1}, "ground_state": {"method": "r²SCAN", "program": "dft", "energy_above_hull_meV_per_atom": 33, "magnetic_order": "ferromagnetic"}, "notes_on_the_results": {"notes": ["With 2% less and more volume (steps of 0.02 in ln V), and the shape and atoms relaxed, in the same magnetic order, the pressure changes by +1.91 and −1.77 GPa, which is a bulk modulus of 92.1 GPa. Each 1% of volume changes a by 0.30% and c by 0.40%.", "The integral of the spin density's size, which is 0.44 μB per atom, changes by −0.52% when squeezed and by +0.47% when stretched, so d ln m/d ln V is 0.25. The net moment changes by −0.007 and +0.005 μB per formula unit."]}, "run_times": {"this_property": ["r²SCAN relaxation in a fixed cell, 5 runs (9 atoms, 637 k-points, spin-polarised): from 13 s (1 step) to 72 s (3 steps) on 16 vCPUs, summing to 4.0 min."]}}